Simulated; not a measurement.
{"formula": "Nd3Ag4Sn4", "space_group": "Immm", "property": "Bader charges", "method": {"name": "r²SCAN, with Bader's analysis of the density", "program": "our DFT code", "known_error": "In our tests on ten compounds of lanthanides with 4f in the core, our DFT code's charge on the lanthanide was 0.03 to 0.08 e higher than VASP's, and no other element's differed by more."}, "notes": ["Sites are numbered by element in the order of the structure's list, and are given only where an element's atoms differ by 0.05 e or more.", "A Bader charge is not an oxidation state: in a salt it's usually smaller, and in an alloy it also counts how the atoms share the space.", "Our own script averages the atoms' charges, and gives any maximum of the density on a bond between two like atoms of a non-metal or metalloid to those atoms.", "Electrons between the atoms, as in an electride, count as an atom's unless the density has a maximum there.", "The values leave out spin–orbit coupling.", "The remaining notes are on the crystal's structure and ground state.", "Nd is calculated as trivalent, with its 4f electrons held in the core, so their moment and levels are left out. Its PAW file is pslibrary's, regenerated with an added f projector that was set by agreement with VASP.", "The ground state's values with spin–orbit coupling are our DFT code's without it, plus the changes that VASP finds in r²SCAN, since our DFT code can't add it with our PAW files that hold 4f electrons in the core."], "structure": {"cell": {"a": 4.666, "b": 7.386, "c": 15.527}, "sites": [["Nd", "2a", 0, 0, 0], ["Nd", "4j", 0.5, 0, 0.37], ["Ag", "8l", 0, 0.3058, 0.33], ["Sn", "4h", 0, 0.1939, 0.5], ["Sn", "4i", 0, 0, 0.2155]], "relaxed_in": "r²SCAN", "starting_structure": "a calculated one from the Materials Project"}, "values": {"mean_charges_e": {"Nd": 1.49, "Ag": -0.47, "Sn": -0.64}, "charges_of_unlike_sites_e": {"Sn1": -0.92, "Sn2": -0.37}, "mean_basin_volumes_Å3": {"Nd": 22.1, "Ag": 21.9, "Sn": 28.4}}, "ground_state": {"method": "r²SCAN", "program": "our DFT code", "energy_above_hull_meV_per_atom": 0, "magnetic_order_without_4f_moments": "none"}, "run_times": {"this_property": ["Our DFT code, r²SCAN single point with Bader charges (11 atoms, 432 k-points): 21 s on 16 vCPUs (AMD EPYC)."]}}